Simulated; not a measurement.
{"formula": "C22H28I2N4Ni", "space_group": "P-1", "property": "orbital make-up of the electronic states", "method": {"name": "r²SCAN+rVV10, with Löwdin's projections of the states", "program": "our DFT code", "known_error": "In our tests on 61 crystals, our DFT code and VASP agreed within 0.05 eV on a centre and 1 point on a share nine times in ten, but another choice of orbitals often changes a share by 10 to 60% of itself, and typically moves a centre by 0.1 eV, or by 0.3 for an early metal's d and 0.7 for a metal's p."}, "notes": ["Our DFT code projects the states on free atoms' orbitals, made orthogonal by Löwdin's method, and our own script averages over energy, so counts and shares are approximate.", "A shell's centre is the mean energy of the middle 80% of its filled states, over all its element's atoms, and its marks are the means around their 10% and 90% points. Its count includes its share of the bonds, so a formally empty shell has one too.", "Energies are from the valence-band top, and states are counted down to −12 eV. A shell may have gaps between its marks, so its centre is a mean and needn't be a level. Weight in a distant band can pull a mark far out, and the centre too.", "The shares of the highest filled and the lowest empty state are means over any states that are degenerate with them. Those within 0.3 eV can differ, since a flatter band nearby can outweigh that state.", "The rest of the states lies in shells that aren't named, such as most elements' outer s, or in no orbital, as between the atoms. Most metals' empty p shells aren't projected on, so their neighbours' counts and shares take in part of that weight.", "These states are calculated without spin–orbit coupling, which would split I 5p.", "The remaining notes are on the crystal's structure and ground state.", "In a crystal of molecules, the gap in r²SCAN+rVV10 was typically 35 to 45% narrower than by G₀W₀ in our tests."], "caution": "Some of these results are doubtful; see the notes after them.", "structure": {"cell": {"a": 8.06, "b": 8.732, "c": 9.794, "alpha": 111.12, "beta": 110.77, "gamma": 96.21}, "sites": [["N", "2i", 0.0428, 0.1741, 0.3282], ["N", "2i", 0.2107, 0.8161, 0.8432], ["H", "2i", 0.1189, 0.3042, 0.6663], ["H", "2i", 0.1045, 0.5682, 0.2415], ["H", "2i", 0.1957, 0.0313, 0.4289], ["H", "2i", 0.1953, 0.6303, 0.006], ["H", "2i", 0.2692, 0.0996, 0.3038], ["H", "2i", 0.3135, 0.2492, 0.5009], ["H", "2i", 0.3423, 0.9429, 0.0903], ["H", "2i", 0.3664, 0.5773, 0.9387], ["H", "2i", 0.3874, 0.5502, 0.432], ["H", "2i", 0.3891, 0.2207, 0.7785], ["H", "2i", 0.4653, 0.6644, 0.7274], ["H", "2i", 0.4875, 0.8719, 0.9955], ["H", "2i", 0.4707, 0.6064, 0.2192], ["H", "2i", 0.4318, 0.8102, 0.285], ["Ni", "1a", 0, 0, 0], ["C", "2i", 0.0059, 0.6878, 0.4187], ["C", "2i", 0.0489, 0.7483, 0.5823], ["C", "2i", 0.0565, 0.8703, 0.8311], ["C", "2i", 0.1322, 0.6173, 0.3682], ["C", "2i", 0.2121, 0.7407, 0.6924], ["C", "2i", 0.2155, 0.136, 0.395], ["C", "2i", 0.2942, 0.6078, 0.4778], ["C", "2i", 0.3382, 0.6698, 0.6424], ["C", "2i", 0.3368, 0.6778, 0.0255], ["C", "2i", 0.353, 0.8362, 0.9949], ["C", "2i", 0.4706, 0.7208, 0.1978], ["I", "2i", 0.1597, 0.2591, -0.0006]], "relaxed_in": "r²SCAN+rVV10", "starting_structure": "a measured one from the Crystallography Open Database"}, "values": {"filled_shells": {"N 2p": {"electrons_per_atom": 3.1, "centre_eV": -6.54, "lower_mark_eV": -11.1, "upper_mark_eV": -1.8}, "H 1s": {"electrons_per_atom": 0.7, "centre_eV": -6.07, "lower_mark_eV": -10.3, "upper_mark_eV": -3.7}, "Ni 3d": {"electrons_per_atom": 8.8, "centre_eV": -0.94, "lower_mark_eV": -3.4, "upper_mark_eV": 0.0}, "C 2p": {"electrons_per_atom": 2.9, "centre_eV": -5.7, "lower_mark_eV": -9.8, "upper_mark_eV": -2.3}, "I 5p": {"electrons_per_atom": 5.4, "centre_eV": -1.77, "lower_mark_eV": -3.5, "upper_mark_eV": -0.6}}, "shares_within_0.3_eV_of_the_valence_band_top_percent": {"Ni 3d": 82, "I 5p": 12, "C 2p": 1, "the rest": 4}, "shares_within_0.3_eV_of_the_conduction_band_bottom_percent": {"Ni 3d": 40, "I 5p": 32, "C 2p": 11, "H 1s": 1, "the rest": 16}, "shares_of_the_highest_filled_state_percent": {"Ni 3d": 73, "I 5p": 25, "C 2p": 1, "the rest": 1}, "shares_of_the_lowest_empty_state_percent": {"Ni 3d": 40, "I 5p": 30, "C 2p": 11, "H 1s": 1, "the rest": 17}}, "ground_state": {"method": "r²SCAN+rVV10", "program": "our DFT code", "energy_above_hull_meV_per_atom": 143, "magnetic_order": "none"}, "notes_on_the_results": {"notes": ["What a shell has below the lowest energy that is counted, as in the 2s bands of N, O and F, is left out, so its count can be short. That limit may run through a band here, so the marks and centres of N 2p and H 1s may depend on it.", "The remaining notes are on the crystal's structure and ground state.", "Its volume ends 6% smaller than in the measured structure from which it began. The calculation leaves out thermal and zero-point expansion."]}, "run_times": {"this_property": ["Our DFT code, r²SCAN+rVV10 single point with density of states (57 atoms, 48 k-points, 392-point k-mesh for the density of states): 2.0 min on 16 vCPUs (AMD EPYC)."]}}